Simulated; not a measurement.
{"title": "CH₃Cl breaking its C–Cl bond, on bare Ru(0001)", "sort": "an etchant's dissociation", "process": "chemical etching, by neutral molecules or atoms in a vacuum, with no ions, light or solvent", "equation": "the surface + CH₃Cl(g) → CH₃ (on 3 Ru) + Cl (on 3 Ru)", "notation": "A star marks an atom that is bound to the rest of the solid, a dot a dangling bond, and (g) one molecule or atom in the gas.", "surface": "bare Ru(0001).", "molecules": ["CH₃Cl, chloromethane"], "series": [{"series": "A molecule breaks one of its bonds on a bare surface (the surface: bare Ru(0001))", "what_changes": "the etchant", "here": "CH₃Cl"}, {"series": "A molecule breaks one of its bonds on a bare surface (the etchant: CH₃Cl)", "what_changes": "the surface and its site", "here": "bare Ru(0001)"}], "method": {"slab": "The slab was cut from the bulk crystal, with 4 atomic layers. The lowest 2 are held at the bulk's places. For this record DFT relaxed all but the 32 held atoms of the slab's 64 (Ru₆₄), in a periodic cell of 10.79 by 10.79 Å at 120° (1.01 nm²) that is 22.5 Å high.", "dft": "Plane-wave PAW DFT, with a cutoff of 510 eV (around which the plane waves fade out), a 3×3 mesh of k-points shifted from Γ by 0.5 and 0.5 of a step, Gaussian smearing of 0.2 eV and a dipole correction. Each gas is one molecule in a box, at the same cutoff. Structures were converged on r²SCAN+rVV10's own forces, to 0.03 eV/Å unless a doubt says otherwise, by our optimiser, in which a learned potential only chooses the next point. Each energy is then a single point with a search for lower electronic states, magnetic ones included. The values in rev-vdW-DF2 and RPBE are such single points on r²SCAN+rVV10's structures, and not those methods' own minima or saddles. RPBE has no dispersion term, so can put a state that dispersion binds, as it does a large adsorbed molecule, far too high.", "search": "Paths were searched with the potential PET-MAD (PET-MAD-S 1.6, learned from r²SCAN without spin), with D3(BJ) added. From 2 choices of reacting atoms it relaxed 109 poses with the bonds half made, tried to climb from 19 of them to saddles, and drove the bonds from 10 other starts, and found 8 paths, repeats included. The choices were of these sorts: with only Cl drawn to Ru; with Cl drawn to Ru and C to Ru. 5 of the lowest paths were then tried in DFT. The record gives one that runs downhill from the gas if there is one, and otherwise the lowest, preferring those without side reactions. Each saddle has a negative curvature in DFT, and was followed down on both sides. A lower path, or another reaction altogether, may exist. Any barrier between the gas and the path's start wasn't searched for in DFT. Beside those counts, a second search from 36 new starts, with another learned potential, offered DFT no further path. The lowest product was sought from poses of the whole gas, and then by 412 relaxations in another learned potential, with the fragments set down at random sites or as in like cases' products. DFT relaxed 4 of the forms that those searches gave. The times that are listed leave out those searches' runs on the potentials.", "zero_point_terms": "They are harmonic, from the vibrations of 7 atoms at and around the reacting bonds, with all the others held.", "warnings": "The optimiser's points go through the program's interface for dynamics, which can warn of a trajectory's energy whenever the search jumps to an unrelated structure. A real change of electronic state at a given structure shows against its single point, and is then listed as a doubt."}, "known_errors": ["This sort of step hasn't been checked against measurements. Where 17 saddles from the same search were set against experiments, mostly for small molecules on silicon and metals, r²SCAN+rVV10's energy from the gas was off by 0.38 eV on average (70% of their mean size), and too low in 16. In a related check of 14 measured bonds of H, O, Cl and I atoms to metals, r²SCAN+rVV10 overbound by a mean 12% (28% in the four with a halogen), where RPBE erred by 5%.", "In a random 44 steps with a whole barrier, a harder search from another seed moved that by a mean 0.04 eV (3%), and lowered no highest saddle by over 0.05 eV, but in two it found only a barrier 0.3 or 0.5 eV (5 or 48%) higher. Of eight with a partial or stray path, it lowered one by 1.05 eV (75% of those barriers' mean). Of 11 with no barrier, it gave a saddle in one. ", "Energies are electronic ones, extrapolated to no smearing, with no zero-point, thermal or entropy terms and no spin–orbit coupling. They hold for this slab and coverage, and the slab's size wasn't varied for this case."], "reacting_bonds": {"mechanism_searched": "One C–Cl bond parts. The halves were drawn towards open atoms of the surface, but are free to end anywhere, or to part further.", "site_and_mechanism": "with Cl drawn to Ru and C to Ru", "bonds_to_break": ["Cl69–C65"], "pairs_that_the_search_drew_together": ["Ru49–Cl69", "Ru50–C65"]}, "outcome": "One saddle was found on the path. The lowest product found with no other bond of the gas parted is another form of CH₃ (on 3 Ru) + Cl (on 3 Ru).", "values": [{"quantity": "barrier", "definition": "The energy of the saddle less that of the path's start.", "eV": {"r²SCAN+rVV10": 0.62, "rev-vdW-DF2": 0.64, "RPBE": 0.96}, "agreement": "The slab's 2 methods with dispersion span 0.02 eV, or 3% of r²SCAN+rVV10's value.", "zero_point_term_to_add_eV": {"r²SCAN+rVV10": -0.13}}, {"quantity": "saddle's energy from the gas", "definition": "The energy of the saddle less that of the reactants apart. It's negative where the saddle lies below the gas's level.", "eV": {"r²SCAN+rVV10": -0.17, "rev-vdW-DF2": 0.0, "RPBE": 1.0}, "agreement": "The slab's 2 methods with dispersion span 0.17 eV, or 100% of r²SCAN+rVV10's value. RPBE, without dispersion, has the opposite sign to r²SCAN+rVV10.", "zero_point_term_to_add_eV": {"r²SCAN+rVV10": -0.1}}, {"quantity": "reverse barrier", "definition": "The energy of the saddle less that of the path's end.", "eV": {"r²SCAN+rVV10": 2.72, "rev-vdW-DF2": 2.52, "RPBE": 2.44}, "agreement": "The slab's 2 methods with dispersion span 0.20 eV, or 7% of r²SCAN+rVV10's value.", "zero_point_term_to_add_eV": {"r²SCAN+rVV10": -0.01}}, {"quantity": "largest rise", "definition": "Each method's own largest rise from one state to a later one, between the reactants and the products, among the states that it calculated. In r²SCAN+rVV10 it's from the path's start to the saddle.", "eV": {"r²SCAN+rVV10": 0.62, "rev-vdW-DF2": 0.64, "RPBE": 1.0}, "agreement": "The slab's 2 methods with dispersion span 0.02 eV, or 3% of r²SCAN+rVV10's value.", "zero_point_term_to_add_eV": {"r²SCAN+rVV10": -0.13}}, {"quantity": "adsorption energy", "definition": "The energy of the path's start less that of the reactants apart. It's negative where the gas binds, before it reacts. Only places near the reacting sites were searched.", "eV": {"r²SCAN+rVV10": -0.79, "rev-vdW-DF2": -0.64, "RPBE": 0.04}, "agreement": "The slab's 2 methods with dispersion agree on the sign, and span 0.15 eV, or 19% of r²SCAN+rVV10's value. RPBE, without dispersion, has the opposite sign to r²SCAN+rVV10.", "zero_point_term_to_add_eV": {"r²SCAN+rVV10": 0.03}}, {"quantity": "reaction energy", "definition": "The energy of the path's end less that of the reactants apart. It's negative where the step releases energy. The product is the minimum in which this path ends, and may not be the lowest.", "eV": {"r²SCAN+rVV10": -2.89, "rev-vdW-DF2": -2.52, "RPBE": -1.43}, "agreement": "The slab's 2 methods with dispersion agree on the sign, and span 0.37 eV, or 13% of r²SCAN+rVV10's value. RPBE, without dispersion, has the same sign as r²SCAN+rVV10.", "zero_point_term_to_add_eV": {"r²SCAN+rVV10": -0.1}}, {"quantity": "reaction energy to the lowest product found", "definition": "The energy of the same bond's splitting, to the lowest product of a separate search over sites and conformers, which a learned potential proposed and DFT relaxed. No path to that product was calculated. This case's series take this value. In it C65 is bonded to H66, H68, H67, Ru54, Ru59 and Ru55; Cl69 is bonded to Ru53, Ru52 and Ru49.", "eV": {"r²SCAN+rVV10": -2.96, "rev-vdW-DF2": -2.59, "RPBE": -1.51}, "agreement": "The slab's 2 methods with dispersion agree on the sign, and span 0.37 eV, or 13% of r²SCAN+rVV10's value. RPBE, without dispersion, has the same sign as r²SCAN+rVV10."}], "rate_constants": {"about": "log₁₀ of rates in s⁻¹ over one saddle at one site, by harmonic transition-state theory. Each takes its method's energies, and r²SCAN+rVV10's quantum vibrations of the atoms that the zero-point terms cover, with those under 50 cm⁻¹ raised to that. The spread is that of the methods with dispersion. It isn't the whole error, since tunnelling, other paths, anharmonic motion and the other atoms' entropy are left out. None is given where a barrier is too low for the theory, or from a molecule that the method binds by under 3kT. They haven't been checked against measurements, and aren't rates of growth or etching.", "tables": [{"of": "From the gas over the saddle. It's for a free site and an ideal gas at 1 Torr, and holds while adsorbed molecules mostly desorb again. None is given where they would mostly fill the site.", "rates": [{"celsius": 25, "log10_per_second": {"r²SCAN+rVV10": null, "rev-vdW-DF2": 2.8, "RPBE": -14.2}}, {"celsius": 250, "log10_per_second": {"r²SCAN+rVV10": 3.9, "rev-vdW-DF2": 2.4, "RPBE": -7.3}, "spread_in_decades": 1.5}, {"celsius": 600, "log10_per_second": {"r²SCAN+rVV10": 3.3, "rev-vdW-DF2": 2.4, "RPBE": -3.5}, "spread_in_decades": 0.9}]}, {"of": "From the path's start over the saddle. The molecule can desorb instead, so this doesn't rank gases by how readily they react.", "rates": [{"celsius": 25, "log10_per_second": {"r²SCAN+rVV10": 3.4, "rev-vdW-DF2": 3.2, "RPBE": null}, "spread_in_decades": 0.2}, {"celsius": 250, "log10_per_second": {"r²SCAN+rVV10": 7.1, "rev-vdW-DF2": 7.0, "RPBE": null}, "spread_in_decades": 0.1}, {"celsius": 600, "log10_per_second": {"r²SCAN+rVV10": 9.1, "rev-vdW-DF2": 9.0, "RPBE": null}, "spread_in_decades": 0.1}]}, {"of": "Backwards from the path's end over the saddle.", "rates": [{"celsius": 25, "log10_per_second": {"r²SCAN+rVV10": -32.9, "rev-vdW-DF2": -29.5, "RPBE": -28.0}, "spread_in_decades": 3.4}, {"celsius": 250, "log10_per_second": {"r²SCAN+rVV10": -13.0, "rev-vdW-DF2": -11.1, "RPBE": -10.2}, "spread_in_decades": 1.9}, {"celsius": 600, "log10_per_second": {"r²SCAN+rVV10": -2.5, "rev-vdW-DF2": -1.3, "RPBE": -0.8}, "spread_in_decades": 1.2}]}]}, "states": {"about": "All of these are r²SCAN+rVV10's, unless a key names another method. An atom's number is its place in the cell, and a bonded neighbour is any atom within about 1.3 times the sum of the covalent radii, which at a saddle can be a mere contact. Energies count from the surface before the step, with any arriving gas far away. An imaginary wavenumber is from DFT's curvature along a direction that the optimiser's model gave, so its size is a lower limit. Stiff vibrations are the harmonic ones above 1300 cm⁻¹, of the atoms around the reacting bonds alone. Where a molecule has no bound empty level, its LUMO is a state of its box. A d band's centre is taken from 10 eV below the Fermi level to 5 eV above. The dipole is the whole cell's, and is positive where its positive end is on top.", "in_order": [{"state": "the surface before the step", "is": "a minimum", "bonded_neighbours_Å": {"Ru49": "9 Ru at 2.57 to 2.70", "Ru50": "9 Ru at 2.57 to 2.70"}, "bader_charges_e": {"Ru49": -0.06, "Ru50": -0.06}, "work_function_eV": 5.15, "d_band_centres_from_the_fermi_level_eV": {"Ru49": -1.65, "Ru50": -1.65}, "dipole_e_Å": 0.02}, {"state": "the arriving gas", "is": "a molecule of CH₃Cl", "lengths_Å": {"Cl69–C65": 1.78}, "stiff_vibrations_per_cm": [1375, 1478, 1480, 3066, 3168, 3169], "bonded_neighbours_Å": {"C65": "H68 1.09, H67 1.09, H66 1.09, Cl69 1.78", "Cl69": "C65 1.78"}, "bader_charges_e": {"C65": 0.17, "Cl69": -0.3}, "homo_lumo_gap_eV": {"r²SCAN+rVV10": 7.02}}, {"state": "the path's start", "is": "a minimum", "energy_eV": -0.79, "lengths_Å": {"Cl69–C65": 1.81, "Ru49–Cl69": 3.59, "Ru50–C65": 4.55}, "stiff_vibrations_per_cm": [1345, 1444, 1447, 3028, 3138, 3165], "bonded_neighbours_Å": {"Ru49": "9 Ru at 2.55 to 2.73", "Ru50": "9 Ru at 2.55 to 2.73", "C65": "H67 1.09, H68 1.09, H66 1.09, Cl69 1.81", "Cl69": "C65 1.81, Ru54 2.47"}, "bader_charges_e": {"Ru49": -0.06, "Ru50": -0.05, "C65": 0.11, "Cl69": -0.28, "sum over the atoms from the gas": 0.03}, "work_function_eV": 4.31, "dipole_e_Å": 0.49, "other_bonds_since_the_reactants": "Ru54–Cl69 formed"}, {"state": "the saddle", "is": "a saddle", "energy_eV": -0.17, "lengths_Å": {"Cl69–C65": 1.96, "Ru49–Cl69": 3.22, "Ru50–C65": 3.36}, "imaginary_wavenumber_per_cm": 411, "stiff_vibrations_per_cm": [1358, 1457, 1780, 3058, 3158], "bonded_neighbours_Å": {"Ru49": "9 Ru at 2.54 to 2.74", "Ru50": "Cl69 2.50, 9 Ru at 2.58 to 2.74", "C65": "H68 1.09, H67 1.09, H66 1.24, Cl69 1.96, Ru55 2.31", "Cl69": "C65 1.96, Ru54 2.48, Ru50 2.50"}, "bader_charges_e": {"Ru49": -0.05, "Ru50": 0.04, "C65": -0.09, "Cl69": -0.29, "sum over the atoms from the gas": -0.17}, "work_function_eV": 4.38, "dipole_e_Å": 0.44, "other_bonds_since_the_reactants": "Ru54–Cl69, Ru55–C65 and Ru55–H66 formed"}, {"state": "the path's end", "is": "a minimum", "energy_eV": -2.89, "lengths_Å": {"Cl69–C65": 4.11, "Ru49–Cl69": 2.48, "Ru50–C65": 4.45}, "stiff_vibrations_per_cm": [1306, 1328, 2753, 2799, 2852], "bonded_neighbours_Å": {"Ru49": "Cl69 2.48, 9 Ru at 2.58 to 2.74", "Ru50": "Cl69 2.49, 9 Ru at 2.58 to 2.73", "C65": "H66 1.11, H68 1.12, H67 1.12, Ru55 2.27, Ru60 2.28, Ru59 2.28", "Cl69": "Ru54 2.47, Ru49 2.48, Ru50 2.49"}, "bader_charges_e": {"Ru49": 0.08, "Ru50": 0.08, "C65": -0.43, "Cl69": -0.5, "sum over the atoms from the gas": -0.81}, "work_function_eV": 4.74, "dipole_e_Å": 0.24, "other_bonds_since_the_reactants": "Ru50–Cl69, Ru54–Cl69, Ru55–C65, Ru59–C65 and Ru60–C65 formed"}]}, "structures": {"about": "Positions in Å of the reacting groups and the atoms that hold them, with the vacuum along +z. The minima and saddles are r²SCAN+rVV10's. The slab is periodic in its plane, so two bonded atoms may be printed a cell apart.", "the path's start": "Ru49 1.34 0.75 12.30; Ru50 -0.03 3.12 12.30; Ru54 2.69 3.13 12.35; Ru55 1.33 5.48 12.30; Ru59 4.06 5.47 12.30; Ru60 2.69 7.78 12.30; C65 2.76 4.56 15.60; H66 1.91 5.14 15.23; H67 2.71 4.39 16.67; H68 3.70 5.01 15.30; Cl69 2.68 2.93 14.82", "the saddle": "Ru49 1.35 0.73 12.29; Ru50 0.00 3.12 12.32; Ru54 2.69 3.12 12.32; Ru55 1.36 5.49 12.39; Ru59 4.08 5.47 12.29; Ru60 2.71 7.81 12.29; C65 1.40 5.09 14.66; H66 0.88 5.98 13.97; H67 0.68 5.18 15.48; H68 2.41 5.30 14.99; Cl69 1.37 3.15 14.42", "the path's end": "Ru49 1.34 0.78 12.31; Ru50 0.00 3.11 12.31; Ru54 2.69 3.09 12.30; Ru55 1.35 5.48 12.33; Ru59 4.04 5.47 12.34; Ru60 2.70 7.78 12.34; C65 2.68 6.22 14.01; H66 2.68 7.23 14.48; H67 1.79 5.70 14.42; H68 3.57 5.69 14.43; Cl69 1.36 2.34 14.24"}, "run_times": ["search for the step's paths with the learned potential PET-MAD and D3(BJ) (69 atoms): 3,199 s on 16 vCPUs (AMD EPYC).", "starts for a second search with the learned potential PET-MAD and D3(BJ) (69 atoms): 245 s on 8 vCPUs (AMD EPYC).", "searches for saddles and their ends with a learned potential, and not DFT (69 atoms): 40 s on one shared H100.", "r²SCAN+rVV10 relaxation, with the learned potential PET-MAD choosing the steps, 8 runs (64 to 69 atoms): 67 to 577 s each on 16 vCPUs (AMD EPYC, AMD EPYC 9755, Intel Xeon, Intel Xeon 6975P-C).", "r²SCAN+rVV10 single point, with a search for lower electronic states, 11 runs (64 to 69 atoms): 408 to 1,687 s each on 16 vCPUs (AMD EPYC, AMD EPYC 9755, Intel Xeon, Intel Xeon 6975P-C).", "r²SCAN+rVV10 relaxation of a molecule in the DFT code, with the learned potential PET-MAD choosing the steps (5 atoms): 14 s on 8 vCPUs (AMD EPYC).", "r²SCAN+rVV10 single point of a molecule in the DFT code, with a search for lower electronic states (5 atoms): 18 s on 8 vCPUs (AMD EPYC).", "r²SCAN+rVV10 search for saddles and their ends in the DFT code, with the learned potential PET-MAD choosing the steps (69 atoms): 15,515 s on 16 vCPUs (AMD EPYC).", "rev-vdW-DF2 single point, with a search for lower electronic states, 2 runs (64 to 69 atoms): 184 to 453 s each on 16 vCPUs (AMD EPYC, Intel Xeon 6975P-C).", "RPBE single point, with a search for lower electronic states, 2 runs (64 to 69 atoms): 177 to 351 s each on 16 vCPUs (AMD EPYC, AMD EPYC 9755).", "rev-vdW-DF2 single point of a molecule in the DFT code, with a search for lower electronic states (5 atoms): 15 s on 8 vCPUs (AMD EPYC).", "RPBE single point of a molecule in the DFT code, with a search for lower electronic states (5 atoms): 9 s on 8 vCPUs (AMD EPYC).", "rev-vdW-DF2 single points on 3 structures in the DFT code, with a search for lower electronic states (69 atoms): 601 s on 16 vCPUs (AMD EPYC).", "RPBE single points on 3 structures in the DFT code, with a search for lower electronic states (69 atoms): 2,538 s on 16 vCPUs (Intel Xeon).", "r²SCAN+rVV10 force constants by finite differences in the DFT code, 4 runs (64 to 69 atoms): 246 to 1,168 s each on 16 vCPUs (AMD EPYC).", "r²SCAN+rVV10 force constants by finite differences in the DFT code (5 atoms): 63 s on 8 vCPUs (AMD EPYC)."]}